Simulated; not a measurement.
{"film": "amorphous Ga–Zn oxide (Ga:Zn = 5:1)", "defect": "one H in an oxygen vacancy", "method": "Plane-wave PAW DFT in VASP 6.6.1, with the potentials In_d, Ga_d_GW, Zn, O and H, at 450 eV, in a periodic amorphous cell of about 72 metal atoms, made self-consistent at the one k-point (¼, ¼, ¼). Each run begins with a rough one in PBEsol, which in a charged cell gives a BRMIX warning, as it starts from neutral atoms. Every run is a single point at a structure that r²SCAN relaxed in our DFT code, in a cell that a learned potential had quenched. A defect's structure is a minimum from a search about one site. It needn't be the lowest there, nor its charge the stable one. The cell has one defect for about 100 O, and a uniform background cancels any charge. Its O are matched to the perfect film's by the least movement, which also names any vacant site, and a distance from the defect is from the nearest of that site and its H. r²SCAN and LAK are meta-GGAs, and HSE06 is a screened hybrid. A quadrupole coupling, as NMR sees it, is C_Q = eQV_zz/h, where V_zz is the largest principal value in size of the electric field gradient at the nucleus, with the atoms at rest and no spin. η is that tensor's asymmetry, from 0 to 1, and near 1 the sign of C_Q means little. Q is 2.85783 for ²H, −25.58 for ¹⁷O, 772 for ¹¹⁵In, 107 for ⁷¹Ga and 122 for ⁶⁷Zn, in mb (Pyykkö, Mol. Phys. 116, 1328, 2018), the last good to 8%. The cores are frozen, so their polarisation is left out. The atoms described are any H, any hydroxyl's O, the nearest metal to any H on metal and, where electrons are trapped, the nearby metal or pair of metals whose spheres gain most s electrons in r²SCAN. Beside an H, those must also match the metals that hold the electrons in our DFT code. If that leaves no O or no metal, the most changed one is added, which is that within 4 Å whose 1s level the defect moves most, up or down. In, Ga and Zn count as bonded to O within 2.65, 2.35 and 2.5 Å, and to H within 2.45, 2.2 and 2.25, and H to O within 1.3.", "film's_making": "The film is modelled by 8 cubic, periodic and stoichiometric cells of 174 atoms, with no surface and no hydrogen of their own. A learned potential cooled each from a melt, at 10 K/ps from 1,900 to 700 K, at no pressure. r²SCAN relaxed the cells to zero pressure, though a cube keeps a shear stress of about 1 GPa, and aged them: it put a vacancy (neutral, and +2) or a proton at each O, or a hydride beside each metal atom, relaxed, undid that and relaxed again, and kept any form that was over 0.04 eV lower with no O–O or metal–metal bond. A wider search can still find lower ones. A sputtered or ALD film isn't made so, and its structure may differ.", "known_errors": "Against PySCF's r²SCAN with all electrons in 11 small molecules, the gradients at In, Ga and Zn were on average 10 to 12% too small with the usual potentials, and 2 to 4% with semicore ones, which free the next s and p shells. With either they were about 4% too small at O, and 3% too large at H. In four cells of amorphous InGaZnO₄, semicore potentials raised In's by 10%, Ga's by 9% and Zn's by 4%. No value here is corrected for that. In five defects' cells with the usual potentials, a cutoff of 600 eV or four k-points moved an element's in r²SCAN by under 1% on average. No larger cell was tried, and no second code has repeated a film.", "lab_check": "Against seven measured couplings of Zn, Ga and O in crystalline oxides and hydroxides, r²SCAN's median miss was 20%, which misses our bar of 15%, LAK's 20% and HSE06's 18%. r²SCAN's were 20 to 26% too small at three Ga, 43% at the one Zn, and up to 17% too large at three O. With semicore potentials, which we tried afterwards, its median miss was 18%. We found none at In or H, or in a film.", "series": "Quadrupole couplings: single H atoms in oxygen vacancies in amorphous Ga–Zn oxide (Ga:Zn = 5:1)", "cell": {"name": "cell 8, site 132", "atoms_with_no_defect": "Ga60 Zn12 O102", "side_Å": 12.8, "film's_density_g/cm³": 5.2}, "charge": "−1", "hydrogen_is": "H on metal", "metals_about_the_vacant_site_in_the_perfect_film": "Ga3", "atoms_within_4_Å_of_the_defect_or_described_below,_by_their_numbers_in_this_cell,_xyz_in_Å": "the vacant site: -2.11 -1.01 -0.70; H 173: 0.00 0.00 0.00; Ga 39: -3.10 -0.18 -1.44; Ga 50: -0.12 -1.50 -0.80; Ga 59: -2.66 -1.95 0.63; Zn 70: 0.18 -0.33 1.68; O 164: -0.74 -2.17 0.86; O 155: 0.23 2.49 0.23; O 166: 0.53 -0.56 -2.41; O 104: -0.78 -2.80 -2.15; O 119: 2.69 0.41 -0.43; O 130: -2.47 1.57 -1.64; O 131: 1.64 -2.17 -0.76; Zn 66: 1.64 2.04 -1.10; O 77: -2.74 -3.77 0.05; O 141: 1.57 0.92 2.29; Ga 11: -1.48 2.56 -0.49; O 74: -3.53 -0.55 -3.30; O 87: -1.48 0.26 2.61; O 135: -4.93 0.04 -0.95; Ga 49: -2.15 -3.92 -1.68; O 144: -4.40 -1.58 1.31; Ga 56: 2.51 -0.82 -1.79; Ga 6: 0.84 2.58 1.97; O 134: -3.66 -3.63 -2.73; O 116: 0.37 -1.71 3.31; O 146: -2.61 -2.20 2.85; O 98: 0.67 2.54 -2.73; Ga 58: 0.16 -1.96 -3.60; Ga 21: -2.05 1.98 2.56; Ga 19: -5.63 -0.34 0.72; O 138: -2.55 2.75 1.02", "about_this_form": ["Its H is bonded as at charge +1, and metals nearby trap the two further electrons. Except in Ga-rich films with no In, such forms nearly always lie over their site's form at +1 in HSE06, even with the Fermi level at the conduction edge."], "nuclei": [{"nucleus": "²H of atom 173", "is": "an H on metal", "neighbours_(and_how_many_O_each_metal_has)": "Ga at 1.70 Å (4 O), Zn at 1.72 Å (4 O); nearest O at 2.45 and 2.52 Å", "C_Q_MHz": {"r²SCAN": 0.044, "LAK": 0.045, "HSE06": 0.045}, "η": {"r²SCAN": 0.91, "LAK": 0.89, "HSE06": 0.9}}, {"nucleus": "¹⁷O of atom 164", "is": "the most changed O within 4 Å", "neighbours_(and_how_many_O_each_metal_has)": "Ga at 1.90 Å (4 O), Ga at 1.94 Å (4 O), Zn at 2.00 Å (4 O), Zn at 2.22 Å (4 O)", "from_the_defect_Å": 2.38, "in_the_perfect_film": "Ga at 1.90 Å (5 O), Zn at 1.96 Å (4 O), Ga at 2.01 Å (5 O), Zn at 2.10 Å (5 O)", "moved_from_there_Å": 0.38, "in_the_perfect_film_in_r²SCAN": {"C_Q_MHz": 2.17, "η": 0.53}, "C_Q_MHz": {"r²SCAN": 3.69, "LAK": 3.49, "HSE06": 3.77}, "η": {"r²SCAN": 0.54, "LAK": 0.52, "HSE06": 0.51}}, {"nucleus": "⁷¹Ga of atom 50", "is": "the nearest metal to an H on metal", "neighbours": "O at 1.89, 1.90, 1.97 and 1.99 Å; H at 1.70 Å; nearest metal Zn at 2.76 Å", "from_the_defect_Å": 1.7, "in_the_perfect_film": "O at 1.90, 1.92, 1.92, 1.93 and 1.96 Å; nearest metal Ga at 2.76 Å", "moved_from_there_Å": 0.25, "in_the_perfect_film_in_r²SCAN": {"C_Q_MHz": 20.5, "η": 0.43}, "C_Q_MHz": {"r²SCAN": 16.8, "LAK": 17.1, "HSE06": 17.3}, "η": {"r²SCAN": 0.59, "LAK": 0.58, "HSE06": 0.62}}, {"nucleus": "⁷¹Ga of atom 39", "is": "a metal with a share of the trapped electrons", "neighbours": "O at 1.88, 1.91 and 1.94 Å; nearest metal Ga at 2.76 Å", "from_the_defect_Å": 1.49, "in_the_perfect_film": "O at 1.81, 1.84, 1.85 and 1.86 Å; nearest metal Ga at 3.09 Å", "moved_from_there_Å": 0.4, "s_electrons_gained_in_r²SCAN": 0.1, "in_the_perfect_film_in_r²SCAN": {"C_Q_MHz": -9.6, "η": 0.85}, "C_Q_MHz": {"r²SCAN": -15.6, "LAK": -16.9, "HSE06": -16.6}, "η": {"r²SCAN": 0.87, "LAK": 0.81, "HSE06": 0.85}}, {"nucleus": "⁷¹Ga of atom 59", "is": "a metal with a share of the trapped electrons", "neighbours": "O at 1.90, 1.91, 1.94 and 2.24 Å; nearest metal Ga at 2.76 Å", "from_the_defect_Å": 1.72, "in_the_perfect_film": "O at 1.89, 1.90, 1.92, 1.98 and 2.01 Å; nearest metal Ga at 2.86 Å", "moved_from_there_Å": 0.33, "s_electrons_gained_in_r²SCAN": 0.07, "in_the_perfect_film_in_r²SCAN": {"C_Q_MHz": 12.2, "η": 0.91}, "C_Q_MHz": {"r²SCAN": -18.2, "LAK": 18.4, "HSE06": -18.4}, "η": {"r²SCAN": 0.97, "LAK": 0.93, "HSE06": 0.99}}], "other_atoms_within_4_Å": {"columns": "the atom (and its neighbours), its distance from the defect in Å, C_Q in MHz in the perfect film in r²SCAN, the same here in r²SCAN, LAK and HSE06, and η here in r²SCAN", "rows": ["Zn 70 (4 O and 1 H, was 4 O) 1.72 -26.3 17.4 17.9 17.6 0.26", "O 155 (Ga2Zn) 2.52 4.48 5.37 5.00 5.54 0.73", "O 166 (Ga4, was Ga3) 2.53 2.56 1.62 1.47 1.70 0.85", "O 104 (Ga3) 2.66 5.42 5.58 5.19 5.79 0.56", "O 119 (Ga2Zn) 2.76 4.39 4.60 4.33 4.74 0.77", "O 130 (Ga2Zn) 2.77 5.23 5.46 5.04 5.64 0.45", "O 131 (Ga3) 2.82 5.32 5.22 4.84 5.42 0.63", "Zn 66 (4 O) 2.84 17.6 -16.9 -17.3 -17.5 0.74", "O 77 (Ga2Zn) 2.93 4.94 4.54 4.28 4.68 0.25", "O 141 (Ga2Zn) 2.93 6.20 6.10 5.72 6.28 0.45", "Ga 11 (4 O) 3.00 -15.5 -18.8 -18.7 -19.6 0.71", "O 74 (Ga3) 3.00 4.73 5.18 4.80 5.36 0.17", "O 87 (Ga2Zn) 3.01 -4.89 5.08 4.71 5.26 0.90", "O 135 (Ga3) 3.02 5.18 4.95 4.51 5.21 0.13", "Ga 49 (4 O) 3.08 10.0 11.8 11.8 12.4 0.52", "O 144 (Ga3) 3.09 4.24 3.62 3.27 3.86 0.51", "Ga 56 (5 O) 3.19 -15.2 -14.4 -14.5 -14.9 0.72", "Ga 6 (4 O) 3.36 10.0 7.4 7.4 7.7 0.09", "O 134 (Ga3Zn) 3.66 1.86 1.39 1.26 1.51 0.98", "O 116 (Ga2Zn2) 3.75 -3.07 -2.79 -2.65 -2.94 0.93", "O 146 (Ga4) 3.78 1.64 -1.52 -1.45 -1.55 0.50", "O 98 (Ga2Zn) 3.79 5.92 5.90 5.51 6.10 0.53", "Ga 58 (5 O) 3.81 -16.5 -19.5 -19.6 -20.2 0.49", "Ga 21 (4 O) 3.83 -17.7 -16.7 -16.7 -17.5 0.74", "Ga 19 (5 O) 3.85 10.9 -8.0 -8.1 -8.2 0.98", "O 138 (Ga2Zn) 3.88 5.67 5.82 5.39 5.98 0.26"]}, "run_times": ["r²SCAN ground state, with core levels and field gradients, in VASP, 2 runs (174 atoms): 561 to 838 s each on 16 vCPUs (AMD EPYC, Intel Xeon).", "LAK ground state, with core levels and field gradients, in VASP (174 atoms): 723 s on 16 vCPUs (Intel Xeon).", "HSE06 ground state, with core levels and field gradients, in VASP (174 atoms): 3,915 s on 16 vCPUs (Intel Xeon)."]}